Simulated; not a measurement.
{"formula": "RbKZnF4", "space_group": "I4mm", "property": "refractive index and optical absorption", "method": {"name": "r²SCAN by independent particles, moved to HSE06's gap, without excitons, local fields, phonons or spin–orbit coupling", "program": "dft", "known_error": "In our tests on 54 crystals with direct gaps over 1.2 eV, it missed the refractive index measured below the gap by 3% on average, while Abbe numbers were about a quarter too high, and absorption near the edge was often only half the measured."}, "notes": ["The onsets rest on HSE06's gap, which is too narrow in such halides, and leave out excitons, which lower a real edge and so take back part of that error. In our tests on five, that gap lay from 1.5 eV under the measured edge of absorption to 0.3 above it.", "Coordinates of k are in the reciprocal axes of the conventional cell.", "The remaining notes are on the crystal's structure and ground state.", "The gap of a halide in r²SCAN is typically 25 to 35% too narrow, by our tests."], "values": {"refractive_index_at_long_wavelengths": 1.45, "electronic_permittivity": 2.11, "refractive_index_at_589_nm": 1.46, "birefringence_at_long_wavelengths": 0.001, "birefringence_at_589_nm": 0.001, "abbe_number": 97, "onset_of_direct_absorption_at_1_per_μm_eV": 8.03, "onset_above_band_gap_eV": 1.24, "onset_of_direct_absorption_at_10_per_μm_eV": 8.55, "direct_absorption_at_589_nm_per_μm": 0, "efficiency_of_an_ideal_solar_cell_0.5_μm_thick_by_direct_absorption_percent": 0.0}, "structure": {"cell": {"a": 4.091, "c": 13.402}, "sites": [["Rb", "2a", 0, 0, 0], ["K", "2a", 0, 0, 0.2903], ["Zn", "2a", 0, 0, 0.648], ["F", "2a", 0, 0, 0.4968], ["F", "2a", 0, 0, 0.7975], ["F", "4b", 0, 0.5, 0.1508]], "relaxed_in": "r²SCAN", "starting_structure": "a calculated one from the Open Quantum Materials Database"}, "ground_state": {"method": "r²SCAN", "program": "dft", "energy_above_hull_meV_per_atom": 4, "magnetic_order": "none"}, "notes_on_the_results": {"notes": ["Every transition is moved up by 1.57 eV, which makes the least direct gap 8.00 eV, as in HSE06. The band gap in HSE06 is 6.79 eV, and without phonons nothing is absorbed between the two.", "The transition across r²SCAN's least direct gap, at a point near k = (0.04, 0, 0), is weak: its Kane energy 2|p|²/m is 0.22 eV, as a mean over polarisations (0.29 across c and 0.09 along c). The first transition at that point whose mean Kane energy is 1 eV or more lies 0.25 eV higher.", "Some polarisation reaches 1 per μm at 8.01 eV, and at 8.19 eV all of them do, a spread of 0.17 eV. By axis, it is first reached at 8.01 eV across c and 8.19 eV along c.", "Up to 15 eV, the mean ε₂, smoothed by 0.1 eV, has peaks of 1.0 at 10.5 eV, 1.4 at 11.8 eV, 1.4 at 13.4 eV and 1.4 at 14.0 eV."]}, "run_times": {"this_property": ["HSE06 single point with band energies (7 atoms, 75 k-points, bands at 4 k-points): 7 s on 16 vCPUs (AMD EPYC).", "r²SCAN single point with independent-particle optics (7 atoms, 147 k-points, 55 bands, k·p interpolation between the k-points): 26 s on 4 vCPUs (AMD EPYC).", "r²SCAN single point with independent-particle optics (7 atoms, 147 k-points, 1 k-point for the optics, 17 empty bands): 12 s on 4 vCPUs (Intel Xeon).", "Together these used 4.4 vCPU-minutes."]}}